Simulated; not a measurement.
{"formula": "Ce3Si6N11", "space_group": "P4bm", "property": "a calculation that gave no result", "of": {"calculation": "harmonic phonons", "settings": {"functional": "r2SCAN", "listed": true}}, "method": {"name": "harmonic phonons, for the crystal as relaxed in r²SCAN", "program": "dft"}, "notes": ["The remaining notes are on the crystal's structure and ground state.", "r²SCAN leaves the 4f electron of trivalent Ce at the Fermi level, which can make an insulator a metal. A partly filled 4f shell has several states in r²SCAN, and a calculation can end in one that is up to 0.1 eV per atom above the lowest.", "Beside the open 4f shell of trivalent Ce, Eu or Yb, the gap in r²SCAN usually opens at the 4f levels, and was 4 to 8 times too narrow in our tests on five oxides.", "r²SCAN can choose the wrong magnetic order, or give one to a crystal that really has none."], "caution": "The crystal's structure or ground state is in some doubt; see the notes after the results.", "structure": {"cell": {"a": 10.133, "c": 4.853}, "sites": [["Ce", "2a", 0, 0, 0], ["Ce", "4c", 0.1805, 0.6805, 0.0052], ["Si", "4c", 0.3827, 0.8827, 0.0469], ["Si", "8d", 0.0787, 0.2093, 0.5357], ["N", "2b", 0.5, 0, 0.0719], ["N", "4c", 0.3465, 0.8465, 0.7], ["N", "8d", 0.0749, 0.2312, 0.1832], ["N", "8d", 0.0797, 0.8215, 0.6457]], "relaxed_in": "r²SCAN", "starting_structure": "a calculated one from the Materials Project"}, "ground_state": {"method": "r²SCAN", "program": "dft", "energy_above_hull_meV_per_atom": 0, "magnetic_order": "ferromagnetic", "kind_of_order_is_decided_in_this_method": false}, "notes_on_the_results": {"notes": ["It was stopped before it finished.", "The remaining notes are on the crystal's structure and ground state.", "A distortion to a lower symmetry shifts atoms by up to 0.01 Å, which is averaged out in the structure that is given."]}, "run_times": {"this_calculation": ["r²SCAN single point, 2 runs (40 atoms, 96 k-points, spin-polarised): 11 to 29 min each on 16 vCPUs (AMD EPYC).", "r²SCAN single point, 5 runs (40 atoms, 96 k-points, spin-polarised): 17 to 30 min each on 32 vCPUs, summing to 1.8 h.", "r²SCAN single point, with its SCF unconverged, 272 runs (spin-polarised): from 12 min (40 atoms, 96 k-points) to 2.0 h (80 atoms, 48 k-points) on 16 vCPUs, summing to 265 h.", "PBEsol+U single point, with its SCF unconverged (40 atoms, 24 k-points, spin-polarised): 4.3 min on 4 vCPUs (AMD EPYC).", "Together these used 4315 vCPU-hours."]}}